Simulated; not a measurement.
{"property": "core-level binding energies and their shifts (XPS)", "surface": "bare Si(111), with adatoms and rest atoms (2×2)", "species": "EtOH (ethanol), adsorbed whole. Its O is bonded to 1 Si of the surface.", "structure_from": "r²SCAN+rVV10 in our DFT code relaxed it, after a search with a learned potential. It's the lowest structure found in which the adsorbate stays whole, and its reactions, which may lead lower, weren't searched for. In that functional it lies at -0.67 eV from the clean slab and the free adsorbate.", "series": ["Core levels after adsorption of water and the alcohols, ROH, on bare Si(111), with adatoms and rest atoms (2×2), changing the group R", "Core levels after adsorption of EtOH on Si(111), changing how the surface is ended"], "slab": "The slab was cut from the bulk crystal, with 3 bilayers, adatoms on T4 sites and an H-capped back. The lowest bilayer and its H are held. Here its cell has 75 Si, 18 H, 2 C and O in all, on 1.54 nm², which makes 0.65 of the added species per nm². The (2×2) pattern is a model of the real face's larger 7×7 reconstruction.", "definition": "A binding energy is the energy that takes one electron out of that atom's core shell, with the other electrons relaxed and the nuclei held, as in the main line of an X-ray photoelectron spectrum (XPS). It counts from the clean face's vacuum level, with the substrate's own lines held where they are on the clean face, as spectra are aligned in practice. A measured spectrum counts from the sample's Fermi level, and so lies several eV lower, so it's the distances between the lines here, the substrate's included, that compare with one. A shift is this line less the other, so that a positive one is a higher binding energy. Its initial-state part is the change in the depth of the shell's Kohn–Sham level without a hole, and its final-state part is the rest, which is negative where the hole is better screened. Satellites, multiplets and vibrations are left out.", "method": "Plane-wave PAW DFT in VASP 6.6.1, in r²SCAN, HSE06 and PBEsol, all on that one structure, with a cutoff of 450 eV, real-space projectors, Gaussian smearing of 0.05 eV, a shifted 2×2 mesh, and the Coulomb kernel cut off across the vacuum. The PAW files are Si_GW, H, C and O. Each energy is the difference of two self-consistent total energies, with and without the hole (ΔSCF). The hole is spherical and has no spin, and the rest of the core is frozen. The runs have no spin. The electron leaves the slab. Our own classical correction turns the thin slab, with a hole in every cell, into a thick solid with one hole. It treats the hole as a charge in a layered dielectric (after Komsa and Pasquarello, Phys. Rev. Lett. 110, 095505, 2013), whose permittivity is the slab's own answer to a field in r²SCAN. With a hole the bands' fillings are held, with few or no empty bands, so VASP's warnings of too few bands and of their order are expected. The energy is minimised until a step gains under 3 meV, or for at most 16 steps (twice, if those still gain over 30), in PBEsol from the ground state's orbitals, and then in each other functional from the last one's. That aims at the state which grows out of the ground state, though where the hole pulls an empty level down, electrons can drift into it. HSE06 took one point of that mesh, plus r²SCAN's change from there to the whole mesh. Charges are Bader's, from critic2, and count the hole's own. They're only a rough guide to a shift, since a hole makes its atom's basin swell, and the border between two atoms of one element moves easily. So a species' gain of Bader electrons overstates what the hole draws from the slab, most of all where its atom is bonded to the surface. A bond here is a distance within about 0.4 Å of the sum of two covalent radii.", "scale": "The calculation gives only differences, so each functional is made to match one measured line of each element, which no shift depends on: O 1s at 539.9 eV in H2O gas (as given by Ozaki et al., 2016); C 1s at 290.84 eV in CH4 gas (as given by Wang and Chong, 2025); Si 2p3/2 at 107.1 eV in SiH4 gas (our estimate from the 107.3 eV that Ozaki et al., 2016 give for Si 2p, which we take for the doublet's centre).", "known_errors": "Our lab check was on bare and ended faces of Si, Ge, diamond and SiC, small organic molecules on Si and Ge, and bare III–V faces. r²SCAN missed 31 measured shifts between two lines of one element in one sample by 0.12 eV on average, or 25% of their mean size (HSE06 by 0.12 eV and PBEsol by 0.14 eV), and by 0.6 at most, and had the right sign in 24 of the 25 of 0.2 eV or more. It missed 6 distances between lines of unlike elements by 0.17 eV on average, or 0.06% (HSE06 by 0.16 eV and PBEsol by 0.24 eV), and by 0.3 at most. In a change of those from one species or surface to another it missed by 0.23 eV, or 25% of the changes' mean size. That met our own marks. On the molecules by which we chose the PAW files, r²SCAN's shifts differed on average from those of all-electron PySCF, whose whole core relaxes, by 0.03 eV for O (2%; 8 molecules; 0.05 eV in the final-state part alone), 0.05 eV for C (1%; 10 molecules; 0.03 eV in the final-state part alone) and 0.18 eV for Si (7%; 6 molecules; 0.11 eV in the final-state part alone). In tests on a few insulators and semiconductors, a line moved by 0.03 eV on average and 0.16 at most with the holes twice as far apart, at the same coverage (21 holes, in PBEsol); by 0.03 eV on average and 0.10 at most with a thicker slab (9 holes, in PBEsol); by 0.01 eV on average and 0.08 at most with a finer k-mesh (15 holes, in PBEsol); by 0.03 eV on average and 0.13 at most with a cutoff of 600 eV and exact projectors (9 holes, in r²SCAN). No shift of a surface species from a free molecule was checked against measurements, and such a one also has the error of the face's vacuum level. The lines are for this coverage, and include the field of the species in the other cells. In three PBEsol tests outside metals, a quarter of the coverage moved a line by 0.14 to 0.37 eV, or 14 to 27% of the species' change to the vacuum level. A line also depends on its structure: bonds 0.02 Å shorter moved one molecule's Hf 4f by 0.22 eV.", "substrate": {"about": "Its own lines are of a hole on one atom near the clean slab's middle, which is only 4 Å under its outermost atoms, moved by their initial-state shifts to the mean of that element's atoms there.", "binding_energy_eV": {"Si 2p3/2": {"r²SCAN": 104.08, "HSE06": 104.1, "PBEsol": 104.23}}, "electronic_permittivity_in_the_slab's_middle_in_r²SCAN": 15.1, "change_of_the_vacuum_level_from_the_clean_face's_in_r²SCAN_eV": -1.01}, "lines": [{"line": "O 1s", "atom": "O1", "which_is": "O in EtOH, bonded to H and C, and to Si of the surface", "atoms_like_it_with_itself": 1, "bond_lengths_ang": {"H": [0.97], "C": [1.48], "surface Si": [2.0]}, "height_over_the_clean_face's_outermost_heavy_atom_ang": 2.0, "binding_energy_eV": {"r²SCAN": 539.57, "HSE06": 539.55, "PBEsol": 539.48}, "shifts": [{"from": "free EtOH's O bonded to H and C", "eV": {"r²SCAN": 0.81, "HSE06": 0.79, "PBEsol": 0.65}, "initial-state_part_in_r²SCAN_eV": 3.7, "final-state_part_in_r²SCAN_eV": -2.89}], "in_r²SCAN": {"bader_charge_without_and_with_the_hole_e": [-1.28, null], "species'_gain_of_bader_electrons_with_the_hole": 0.25, "correction_for_the_hole's_images_already_included_eV": 2.15}}, {"line": "C 1s", "atom": "C2", "which_is": "C in EtOH, bonded to 2 H, O and C", "atoms_like_it_with_itself": 1, "bond_lengths_ang": {"H": [1.09, 1.09], "O": [1.48], "C": [1.5]}, "height_over_the_clean_face's_outermost_heavy_atom_ang": 2.6, "doubt": "Its energy was slow to settle, probably as electrons drifted into a level that the hole pulls down. So every functional's value may include some or all of that transfer, and a measured line may be split, or lie higher. ", "binding_energy_eV": {"r²SCAN": 292.51, "HSE06": 292.6, "PBEsol": 292.38}, "shifts": [{"from": "free EtOH's C bonded to 2 H, O and C", "eV": {"r²SCAN": 0.17, "HSE06": 0.22, "PBEsol": 0.02}, "initial-state_part_in_r²SCAN_eV": 2.19, "final-state_part_in_r²SCAN_eV": -2.02}], "in_r²SCAN": {"bader_charge_without_and_with_the_hole_e": [0.42, -0.66], "species'_gain_of_bader_electrons_with_the_hole": 0.27, "correction_for_the_hole's_images_already_included_eV": 2.29}}, {"line": "C 1s", "atom": "C3", "which_is": "C in EtOH, bonded to 3 H and C", "atoms_like_it_with_itself": 1, "bond_lengths_ang": {"H": [1.09, 1.09, 1.09], "C": [1.5]}, "height_over_the_clean_face's_outermost_heavy_atom_ang": 2.7, "binding_energy_eV": {"r²SCAN": 290.67, "HSE06": 290.64, "PBEsol": 290.6}, "shifts": [{"from": "free EtOH's C bonded to 3 H and C", "eV": {"r²SCAN": -0.06, "HSE06": -0.1, "PBEsol": -0.17}, "initial-state_part_in_r²SCAN_eV": 1.59, "final-state_part_in_r²SCAN_eV": -1.65}], "in_r²SCAN": {"bader_charge_without_and_with_the_hole_e": [-0.07, -1.1], "species'_gain_of_bader_electrons_with_the_hole": 0.15, "correction_for_the_hole's_images_already_included_eV": 2.42}}, {"line": "Si 2p3/2", "atom": "Si4", "which_is": "surface Si bonded to 4 Si, and to O of the species", "atoms_like_it_with_itself": 1, "bond_lengths_ang": {"Si": [2.42, 2.43, 2.45, 2.47], "species O": [2.0]}, "height_over_the_clean_face's_outermost_heavy_atom_ang": 0.0, "binding_energy_eV": {"r²SCAN": 105.24, "HSE06": 105.34, "PBEsol": 105.26}, "shifts": [{"from": "the substrate's own line", "eV": {"r²SCAN": 1.16, "HSE06": 1.24, "PBEsol": 1.04}, "initial-state_part_in_r²SCAN_eV": 1.28, "final-state_part_in_r²SCAN_eV": -0.12}], "in_r²SCAN": {"bader_charge_without_and_with_the_hole_e": [0.29, -0.45], "correction_for_the_hole's_images_already_included_eV": 1.77}}], "agreement_of_the_functionals": {"shifts_whose_sign_they_agree_on": 2, "shifts_whose_sign_they_disagree_on": 0, "other_shifts_within_0.1_eV_of_zero_in_one_or_more": 2, "their_mean_span": "0.16 eV, or 30% of the shifts' mean size"}, "clean_face's_top_atoms'_binding_energies_in_r²SCAN_eV": ["Si bonded to 4 Si, 0.0 Å deep: 104.58", "Si bonded to 3 Si, 0.7 Å deep: 103.16", "Si bonded to 4 Si, 1.3 Å deep: 104.15", "Si bonded to 4 Si, 1.8 Å deep: 104.14"], "structure": {"about": "In Å, with z along the outward normal. The atoms with lines are numbered, and the rest of the species and the slab's nearest atoms follow.", "cell_ang": [[13.315, 0.0, 0.0], [-6.657, 11.531, 0.0], [0.0, 0.0, 24.0]], "atoms": ["O1 0.00 0.00 0.00", "C2 0.37 -1.29 0.62", "C3 -0.87 -2.12 0.76", "Si4 -0.47 0.00 -1.94", "H -1.31 -2.36 -0.21", "H -1.61 -1.62 1.37", "H -0.61 -3.07 1.24", "H 0.82 -1.04 1.58", "H 1.12 -1.76 -0.02", "H 0.75 0.61 0.06", "Si 0.54 -1.79 -3.24", "Si 0.54 1.80 -3.22", "Si -2.56 0.00 -3.22", "Si -0.50 0.01 -4.41", "Si -2.72 -3.84 -2.67"]}, "run_times": ["the ground state of a slab in VASP, in PBEsol and then r²SCAN, with its answer to a field (96 atoms): 1,086 s on 16 vCPUs (AMD EPYC).", "the ground state of a slab in VASP, in PBEsol and then r²SCAN and then HSE06 (96 atoms): 1,138 s on 16 vCPUs (AMD EPYC).", "a core hole of a slab in VASP, in PBEsol and then r²SCAN, 4 runs (96 atoms): 348 to 578 s each on 16 vCPUs (AMD EPYC, Intel Xeon).", "a core hole of a slab in VASP, in PBEsol and then r²SCAN and then HSE06, 4 runs (96 atoms): 509 to 833 s each on 16 vCPUs (AMD EPYC, Intel Xeon)."]}